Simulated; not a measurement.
{"formula": "TaNb3Mn8", "space_group": "P1", "property": "electric field gradients and quadrupole couplings", "method": {"name": "r²SCAN", "program": "dft", "known_error": "In our tests on 74 crystals, none a known magnet or with a U, 83 quadrupole couplings lay typically 10% from the measured ones, but small ones can be far off, and in four salts with nearly degenerate d orbitals Fe's Mössbauer splittings were mostly 1.6 to 3 times too large."}, "notes": ["The gradients are for atoms at rest. Vzz is the tensor's principal value of largest size. A coupling is the size of eQVzz/h, for the isotope's tabulated quadrupole moment Q (Stone, IAEA, INDC(NDS)-0833, 2021). A site's number counts its element's sites in the structure's order.", "Spin–orbit coupling is left out, which can move the gradients at and beside Ta. In our tests it moved some heavy elements' by next to nothing, and Bi's in Bi₂Se₃ by over half.", "The gradients are those of the magnetic state, whose order, uneven filling of the orbitals or slight distortion can give a site a gradient or an asymmetry that the structure's symmetry forbids. Where it makes a site's atoms differ, the largest is given. An NQR line leaves out the hyperfine field of that order, which would split it.", "The remaining notes are on the crystal's structure and ground state.", "r²SCAN can give a metal moments that are too large, or that the real one lacks, and can choose the wrong order."], "caution": "Some of these results are doubtful; see the notes after them.", "values": {"sites": {"Ta": {"Vzz_1e21_V_per_m2": 4.48, "asymmetry": 0.72, "isotope": "181Ta", "quadrupole_coupling_size_MHz": 343, "highest_NQR_line_MHz": 69.5}, "Nb1": {"Vzz_1e21_V_per_m2": 1.93, "asymmetry": 0.84, "Vzz_axis": "towards a neighbouring Mn", "isotope": "93Nb", "quadrupole_coupling_size_MHz": 14.9, "highest_NQR_line_MHz": 2.34}, "Nb2": {"Vzz_1e21_V_per_m2": 1.75, "asymmetry": 0.55, "Vzz_axis": "towards a neighbouring Mn", "isotope": "93Nb", "quadrupole_coupling_size_MHz": 13.6, "highest_NQR_line_MHz": 2.21}, "Nb3": {"Vzz_1e21_V_per_m2": 1.6, "asymmetry": 0.55, "Vzz_axis": "towards a neighbouring Mn", "isotope": "93Nb", "quadrupole_coupling_size_MHz": 12.4, "highest_NQR_line_MHz": 2.01}, "Mn1": {"Vzz_1e21_V_per_m2": 1.08, "asymmetry": 0.69, "isotope": "55Mn", "quadrupole_coupling_size_MHz": 8.63, "highest_NQR_line_MHz": 2.4}, "Mn2": {"Vzz_1e21_V_per_m2": 0.83, "asymmetry": 0.5, "isotope": "55Mn", "quadrupole_coupling_size_MHz": 6.61, "highest_NQR_line_MHz": 1.9}, "Mn3": {"Vzz_1e21_V_per_m2": 0.93, "asymmetry": 0.18, "isotope": "55Mn", "quadrupole_coupling_size_MHz": 7.42, "highest_NQR_line_MHz": 2.21}, "Mn4": {"Vzz_1e21_V_per_m2": 0.75, "asymmetry": 0.13, "isotope": "55Mn", "quadrupole_coupling_size_MHz": 6.02, "highest_NQR_line_MHz": 1.8}, "Mn5": {"Vzz_1e21_V_per_m2": 0.84, "asymmetry": 0.7, "isotope": "55Mn", "quadrupole_coupling_size_MHz": 6.71, "highest_NQR_line_MHz": 1.86}, "Mn6": {"Vzz_1e21_V_per_m2": 0.81, "asymmetry": 0.53, "isotope": "55Mn", "quadrupole_coupling_size_MHz": 6.45, "highest_NQR_line_MHz": 1.84}, "Mn7": {"Vzz_1e21_V_per_m2": 0.83, "asymmetry": 0.44, "isotope": "55Mn", "quadrupole_coupling_size_MHz": 6.66, "highest_NQR_line_MHz": 1.93}, "Mn8": {"Vzz_1e21_V_per_m2": -0.98, "asymmetry": 0.95, "isotope": "55Mn", "quadrupole_coupling_size_MHz": 7.86, "highest_NQR_line_MHz": 2.1}}}, "structure": {"cell": {"a": 5.002, "b": 5.005, "c": 8.041, "alpha": 89.98, "beta": 89.96, "gamma": 60.05}, "sites": [["Ta", "1a", 0, 0, 0], ["Nb", "1a", 0.0006, 0.0004, 0.6308], ["Nb", "1a", 0.6673, 0.6672, 0.5003], ["Nb", "1a", 0.6675, 0.6668, 0.1298], ["Mn", "1a", 0.1453, 0.1396, 0.3149], ["Mn", "1a", 0.1504, 0.6574, 0.3147], ["Mn", "1a", 0.3312, 0.3339, 0.065], ["Mn", "1a", 0.3335, 0.3339, 0.5651], ["Mn", "1a", 0.4743, 0.0099, 0.8159], ["Mn", "1a", 0.48, 0.5128, 0.8165], ["Mn", "1a", 0.6592, 0.1544, 0.314], ["Mn", "1a", 0.952, 0.5271, 0.8158]], "relaxed_in": "r²SCAN", "starting_structure": "a calculated one from the Open Quantum Materials Database"}, "ground_state": {"method": "r²SCAN", "program": "dft", "energy_above_hull_meV_per_atom": 28, "magnetic_order": "ferrimagnetic", "kind_of_order_is_decided_in_this_method": false}, "notes_on_the_results": {"notes": ["By Löwdin's projections, Nb1's d orbitals hold 4.50 electrons, and dxy + dx²−y² − (dxz + dyz)/2 − dz² is +0.05, with z along the axis of Vzz; Nb2's d orbitals hold 4.49 electrons, and dxy + dx²−y² − (dxz + dyz)/2 − dz² is +0.05, with z along the axis of Vzz; Nb3's d orbitals hold 4.51 electrons, and dxy + dx²−y² − (dxz + dyz)/2 − dz² is +0.05, with z along the axis of Vzz. These counts move charge from anions to cations, so they compare only between sites with like neighbours, and to about 0.03 electron. A positive imbalance makes Vzz more positive, but uneven p orbitals, which aren't counted, often outweigh it.", "At Ta, Mn1, Mn2, Mn3, Mn4, Mn5, Mn6, Mn7 and Mn8, a coarser mesh of k-points may change the gradient by up to a quarter, or by 0.04 × 10²¹ V/m² where it is small.", "Where the asymmetry is near 1, Vzz's sign and axis say little.", "The remaining notes are on the crystal's structure and ground state.", "The crystal's relaxation began in space group P3m1 with 12 atoms in the primitive cell, and didn't keep that symmetry.", "The magnetic order is undecided, since the runs disagree on how the lowest states rank.", "Against the structure on which the magnetic orders were first compared, the lowest one's relaxation strains the crystal by up to 2.0% and shifts atoms by up to 0.14 Å."]}, "run_times": {"this_property": ["r²SCAN single point with electric field gradients, 2 runs (12 atoms, spin-polarised): 3.1 min (540 k-points) and 6.5 min (1,144 k-points) on 16 vCPUs (AMD EPYC).", "r²SCAN single point (12 atoms, 700 k-points, spin-polarised): 5.0 min on 16 vCPUs (AMD EPYC).", "Together these used 3.9 vCPU-hours."]}}